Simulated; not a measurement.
{"formula": "LaV2O6(IO3)", "space_group": "Pbcm", "property": "point defect", "of": {"defect": "V on La's site"}, "method": {"name": "DD-RSH-CAM supercell at one k-point, with the atoms held where r²SCAN left them after a search in PBEsol, and corrected for its size", "program": "Our DFT code for the hybrid's energies, with VASP 6.6.1 for the search and the defect's orbitals, our DFT code for the band gap and the permittivities, and pydefect 0.10.1 for the correction", "known_error": "This sort of defect wasn't checked systematically, but donors' levels deeper than 0.1 eV were 0.4 eV from measured ones on average, and anion vacancies' 0.2 eV. Those checks against measurement, and any on this hybrid's levels in the notes, took its energies from VASP, and weren't repeated with our DFT code's, which are used here."}, "notes": ["Charges from +3 to −2 were calculated, in a supercell of 104 atoms whose images lie 10.2 Å apart. There, at one mean-value k-point, away from Γ, VASP relaxed 31 defect structures with PBEsol, and then, with r²SCAN, the best at each charge that the defect held. A relaxation stops, often at its first step in the second functional, once it is predicted to gain under 4 meV more in the first or 8 meV in the second, and that gain is counted. One that runs out of steps may have up to 50 meV left. The size correction (after Kumagai and Oba) uses a static permittivity of 12 to 22 by axis.", "Where V has a partly filled d or f shell, its levels are less sure, since its structures and spins come from semilocal functionals, and a hybrid too can misplace such a shell.", "Only the nearest neighbours are listed, so longer bonds may be left out.", "The remaining notes are on the crystal's structure and ground state.", "In our tests on thirteen oxides of pentavalent V, the gap in r²SCAN was from 13% narrower than the measured one to 30% wider, and more often wider."], "caution": "Some of these results are doubtful; see the notes after them.", "structure": {"cell": {"a": 7.105, "b": 14.63, "c": 7.285}, "sites": [["La", "4d", 0.1521, 0.0485, 0.25], ["V", "4c", 0.4726, 0.25, 0], ["V", "4d", 0.1789, 0.7711, 0.25], ["I", "4d", 0.2961, 0.4421, 0.25], ["O", "4c", 0.7442, 0.25, 0], ["O", "4d", 0.0095, 0.6951, 0.25], ["O", "4d", 0.0833, 0.8735, 0.25], ["O", "4d", 0.4619, 0.7768, 0.25], ["O", "4d", 0.4773, 0.9953, 0.25], ["O", "8e", 0.1761, 0.5082, 0.0718], ["O", "8e", 0.3404, 0.1591, 0.0416]], "relaxed_in": "r²SCAN", "starting_structure": "a measured one from the Crystallography Open Database"}, "values": {"host_band_gap_eV": 5.3, "stable_charges": null, "transition_levels": [{"charges": "+3/+1", "above_valence_band_eV": null, "below_conduction_band_eV": null}, {"charges": "+1/0", "above_valence_band_eV": 2.12, "below_conduction_band_eV": 3.18}, {"charges": "0/-1", "above_valence_band_eV": 2.64, "below_conduction_band_eV": 2.67}]}, "ground_state": {"method": "r²SCAN", "program": "our DFT code", "energy_above_hull_meV_per_atom": 0, "magnetic_order": "none"}, "notes_on_the_results": {"notes": ["VASP then ran DD-RSH-CAM on seven of the defect's structures and on the perfect cell, with the atoms held. Those are the states that were stable in r²SCAN or might become so, with any other spin that lay lowest in PBEsol but that neither of the two could hold, and the hybrid hasn't tested any other charge. The valence-band top is the perfect cell's highest level, moved by r²SCAN's step from its k-point to the true top, and the gap of 5.3 eV is DD-RSH-CAM's by our DFT code. These values leave out spin–orbit coupling, which hardly changes the ground state's gap. DD-RSH-CAM's share of exact exchange falls from 100% at short range to 24% at long range, which is the inverse of the crystal's electronic permittivity, and is half way between at 0.4 Å. Where a band edge is made of d levels whose shell isn't full, DD-RSH-CAM's gap can be far too wide: by 1 to 3 eV in the monoxides from MnO to NiO (Liu et al., 2020, J. Phys.: Condens. Matter 32, 015502). In our tests it is 0.7 eV too wide in TiO₂, whose shell is empty, and in LiCoO₂, whose cobalt has no moment, it is 6.5 eV where HSE06 gives 4.2. Our DFT code then ran each of VASP's DD-RSH-CAM supercells again, with its own PAW files, starting from VASP's spins, and sought no other spin. The hybrid's energies and forces, the potentials for its size corrections and the perfect cell's levels are all our DFT code's. VASP's runs give only the shapes and heights of the defect's orbitals, which decide whether a state counts, and the atoms' shares of the spin.", "At a charge of +2 it was run only without spin, between two states that have spin. So a lower state there may have been missed, and the level that skips it isn't settled.", "As the Fermi level rises through the gap, the defect's charge seems to go from +3 to +1, then 0, then −1. (+3/+1) isn't settled, and came out 1.28 eV above the valence-band top and 4.03 eV below the conduction-band bottom. It takes more than one electron at once (negative U), and there the charge +2 lies 0.29 eV higher. (+1/0) lies 2.12 eV above the valence-band top and 3.18 eV below the conduction-band bottom. (0/−1) lies 2.64 eV above the valence-band top and 2.67 eV below the conduction-band bottom.", "At a charge of +1, with one unpaired electron and 72% of the atoms' spin on one V, it has 6 O at 1.62 to 2.15 Å, where La had 9 O at 2.43 to 2.73 Å (of which 3 O are now 3.62 to 3.74 Å away), and lies 0.9 Å off the site, and 2 O atoms have moved 1.0 to 1.2 Å off their sites. At a charge of +3, with one unpaired electron and 81% of the atoms' spin on six O, one I and one V, it has 6 O at 1.64 to 2.10 Å, where La had 9 O at 2.43 to 2.73 Å (of which 3 O are now 3.66 to 3.72 Å away), and lies 1.0 Å off the site, and 3 O atoms have moved 1.0 to 1.2 Å off their sites. At a charge of 0, with two unpaired electrons and 77% of the atoms' spin on two V, it has 6 O at 1.74 to 2.19 Å, where La had 9 O at 2.43 to 2.73 Å (of which 3 O are now 3.74 Å away), and lies 1.0 Å off the site, and 4 O atoms have moved 0.8 to 0.9 Å off their sites. At a charge of −1, with three unpaired electrons and 84% of the atoms' spin on three V, it has 6 O at 1.74 to 2.24 Å, where La had 9 O at 2.43 to 2.73 Å (of which 3 O are now 3.72 to 3.78 Å away), and lies 1.0 Å off the site, and 4 O atoms have moved 0.7 to 0.9 Å off their sites.", "At a charge of 0, DD-RSH-CAM leaves a force of 6.6 eV/Å, net of any in the perfect cell, on an atom, so that state might gain up to some tenths of an eV by relaxing.", "In r²SCAN another spin lay about as low at a charge of −1. The hybrid may not have been run with that spin, so such a charge may be more stable than it seems here."]}, "run_times": {"this_property": ["Our DFT code, r²SCAN DFPT permittivity and Born charges with their ground state (52 atoms, 24 k-points, further k-points of its own for the field's response): 37 s on 16 vCPUs (AMD EPYC).", "Our DFT code, RPA@r²SCAN dielectric matrix at one q-point with its ground state (52 atoms, 2 k-points, 3,159 empty bands, 100 eV screening cutoff): 5.7 min on 16 vCPUs (Intel Xeon).", "Our DFT code, DD-RSH-CAM single point (52 atoms, 18 k-points): 7.1 min on 32 vCPUs (Intel Xeon).", "Our DFT code, DD-RSH-CAM's screened stand-in single point with band energies (52 atoms, 18 k-points, bands at 1 k-point): 10 min on 32 vCPUs (Intel Xeon).", "Our DFT code, r²SCAN single point (52 atoms, 18 k-points): 28 s on 4 vCPUs (AMD EPYC).", "Our DFT code, HSE06 single point with band energies (52 atoms, 18 k-points, bands at 1 k-point): 7.7 min on 32 vCPUs (AMD EPYC).", "Our DFT code, r²SCAN single point with band energies (52 atoms, 24 k-points, bands at 4 k-points): 16 s on 16 vCPUs (AMD EPYC).", "Our DFT code, r²SCAN DFPT Γ-point phonons, permittivity and Born charges with their ground state (52 atoms, 24 k-points, further k-points of its own for the field's response): 6.4 min on 16 vCPUs (AMD EPYC).", "pydefect, finite-size charge corrections, 38 runs: 2 to 9 s each on 4 vCPUs, summing to 99 s.", "pydefect, finite-size charge corrections, 6 runs: 3 to 4 s each on 16 vCPUs (AMD EPYC), summing to 21 s.", "Our DFT code, DD-RSH-CAM single point of a supercell, 7 runs (104 atoms, 1 k-point): from 4.7 min to 42 min (spin-polarised) on 16 vCPUs (Intel Xeon), summing to 90 min.", "Our DFT code, DD-RSH-CAM single point of a supercell (104 atoms, 1 k-point): 45 min on 4 vCPUs (Intel Xeon).", "Its runs, timed or not, include those on the perfect crystal, and the semilocal search for the defect's structures."]}}